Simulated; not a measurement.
{"formula": "Y2O2(CN2)", "space_group": "P6_3/mmc", "property": "infrared spectrum", "method": {"name": "r²SCAN, from the harmonic vibrations at Γ and the Born charges", "program": "dft", "known_error": "In our tests of r²SCAN on 200 measured infrared and Raman lines of 41 crystals, half of the frequencies were within 1.6% and nine in ten within 7%, soft ones worst, but no intensity was compared with a measurement."}, "notes": ["By symmetry, the optical modes are 3A1g + 3E1g + 4E2g, seen in Raman spectra alone; 3A2u + 3E1u, seen in infrared spectra alone; and 4B1g + 3B2u + 3E2u, seen in neither.", "Only a few kinds of bond are examined in naming a mode's motion, so it may also stretch others.", "The lines are at their harmonic, transverse frequencies. Stability away from Γ wasn't calculated. Intensities are areas, averaged over directions and for a mole of the formula as it's written. A relative one has the largest as 100, and is null where symmetry forbids the line. Brackets give the direction of the field that is absorbed. Only the main shares of the kinetic energy are given.", "The remaining notes are on the crystal's structure and ground state.", "The gap in r²SCAN is typically 20 to 30% too narrow, by our tests."], "caution": "Some of these results are doubtful; see the notes after them.", "values": {"infrared_active_lines": 6, "strongest_line_cm-1": 2134, "its_intensity_km_per_mol": 3488, "total_intensity_km_per_mol": 7647, "highest_polar_longitudinal_frequency_cm-1": 2229, "lines": [{"frequency_cm-1": 19, "symmetry": "E2u", "relative_intensity": null, "raman_active": false, "kinetic_energy": "Y 74%"}, {"frequency_cm-1": 117, "symmetry": "E2g", "relative_intensity": null, "raman_active": true, "kinetic_energy": "Y 72%, N 16%"}, {"frequency_cm-1": 120, "symmetry": "E1g", "relative_intensity": null, "raman_active": true, "kinetic_energy": "Y 78%, N 17%"}, {"frequency_cm-1": 134, "symmetry": "B2u", "relative_intensity": null, "raman_active": false, "kinetic_energy": "Y 83%, O 17%"}, {"frequency_cm-1": 175, "symmetry": "B1g", "relative_intensity": null, "raman_active": false, "kinetic_energy": "Y 63%, N 24%"}, {"frequency_cm-1": 204, "symmetry": "E1u (⊥ c)", "relative_intensity": 18, "raman_active": false, "kinetic_energy": "N 55%, C 27%, Y 18%", "motion": "shifts CN₂ groups"}, {"frequency_cm-1": 205, "symmetry": "E2g", "relative_intensity": null, "raman_active": true, "kinetic_energy": "N 51%, C 25%, Y 24%", "motion": "shifts CN₂ groups"}, {"frequency_cm-1": 218, "symmetry": "E1g", "relative_intensity": null, "raman_active": true, "kinetic_energy": "N 82%, Y 18%", "motion": "turns CN₂ groups"}, {"frequency_cm-1": 218, "symmetry": "E2u", "relative_intensity": null, "raman_active": false, "kinetic_energy": "N 85%, Y 15%", "motion": "turns CN₂ groups"}, {"frequency_cm-1": 252, "symmetry": "A1g", "relative_intensity": null, "raman_active": true, "kinetic_energy": "Y 96%"}, {"frequency_cm-1": 267, "symmetry": "A2u (∥ c)", "relative_intensity": 22, "raman_active": false, "kinetic_energy": "N 53%, Y 24%, C 20%", "motion": "shifts CN₂ groups"}, {"frequency_cm-1": 356, "symmetry": "B1g", "relative_intensity": null, "raman_active": false, "kinetic_energy": "N 45%, Y 33%, C 21%", "motion": "shifts CN₂ groups"}, {"frequency_cm-1": 423, "symmetry": "E1u (⊥ c)", "relative_intensity": 52, "raman_active": false, "kinetic_energy": "O 87%", "motion": "stretches Y–O"}, {"frequency_cm-1": 423, "symmetry": "E2u", "relative_intensity": null, "raman_active": false, "kinetic_energy": "O 87%", "motion": "stretches Y–O"}, {"frequency_cm-1": 447, "symmetry": "A2u (∥ c)", "relative_intensity": 25, "raman_active": false, "kinetic_energy": "O 83%", "motion": "stretches Y–O"}, {"frequency_cm-1": 480, "symmetry": "B1g", "relative_intensity": null, "raman_active": false, "kinetic_energy": "O 96%", "motion": "stretches Y–O"}, {"frequency_cm-1": 480, "symmetry": "E2g", "relative_intensity": null, "raman_active": true, "kinetic_energy": "O 95%", "motion": "stretches Y–O"}, {"frequency_cm-1": 480, "symmetry": "E1g", "relative_intensity": null, "raman_active": true, "kinetic_energy": "O 95%", "motion": "stretches Y–O"}, {"frequency_cm-1": 480, "symmetry": "A1g", "relative_intensity": null, "raman_active": true, "kinetic_energy": "O 96%", "motion": "stretches Y–O"}, {"frequency_cm-1": 573, "symmetry": "B2u", "relative_intensity": null, "raman_active": false, "kinetic_energy": "O 83%, Y 17%", "motion": "stretches Y–O"}, {"frequency_cm-1": 655, "symmetry": "E2g", "relative_intensity": null, "raman_active": true, "kinetic_energy": "C 68%, N 32%", "motion": "bends CN₂ groups"}, {"frequency_cm-1": 655, "symmetry": "E1u (⊥ c)", "relative_intensity": 3, "raman_active": false, "kinetic_energy": "C 68%, N 32%", "motion": "bends CN₂ groups"}, {"frequency_cm-1": 1327, "symmetry": "B2u", "relative_intensity": null, "raman_active": false, "kinetic_energy": "N 100%", "motion": "stretches C–N symmetrically"}, {"frequency_cm-1": 1327, "symmetry": "A1g", "relative_intensity": null, "raman_active": true, "kinetic_energy": "N 100%", "motion": "stretches C–N symmetrically"}, {"frequency_cm-1": 2134, "symmetry": "A2u (∥ c)", "relative_intensity": 100, "raman_active": false, "kinetic_energy": "C 71%, N 29%", "motion": "stretches C–N antisymmetrically"}, {"frequency_cm-1": 2229, "symmetry": "B1g", "relative_intensity": null, "raman_active": false, "kinetic_energy": "C 69%, N 31%", "motion": "stretches C–N antisymmetrically"}]}, "structure": {"cell": {"a": 3.707, "c": 16.368}, "sites": [["Y", "4f", "1/3", "2/3", 0.0887], ["C", "2b", 0, 0, 0.25], ["O", "4f", "1/3", "2/3", 0.5516], ["N", "4e", 0, 0, 0.175]], "relaxed_in": "r²SCAN", "starting_structure": "a calculated one from the Materials Project"}, "ground_state": {"method": "r²SCAN", "program": "dft", "energy_above_hull_meV_per_atom": 0, "magnetic_order": "none"}, "notes_on_the_results": {"notes": ["The Born charges, as means over directions and each element's atoms, are 3.82 for Y, 1.53 for C, −2.56 for O and −2.04 for N. A line's dipole needn't follow from the mean Born charges, since their principal values run from −0.14 to 4.89 for C and from −3.76 to −1.18 for N.", "The lowest vibration at Γ, at 19 cm⁻¹, is too near zero to tell whether the crystal would distort."]}, "run_times": {"this_property": ["r²SCAN DFPT Γ-point phonons, permittivity and Born charges with their ground state (14 atoms, 72 k-points, further k-points of its own for the field's response): 19 s on 16 vCPUs (AMD EPYC)."]}}